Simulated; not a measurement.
{"formula": "Pd4AuBi", "space_group": "C2/m", "property": "Bader charges", "method": {"name": "r²SCAN, with Bader's analysis of the density", "program": "our DFT code", "known_error": "In our tests on over 100 crystals, our DFT code's and VASP's mean charges of an element differed by 0.01 e in the median, and by about 0.3 e at most, in perchlorates, where our DFT code's match a calculation with all the electrons."}, "notes": ["A Bader charge is not an oxidation state: in a salt it's usually smaller, and in an alloy it also counts how the atoms share the space.", "Our own script averages the atoms' charges, and gives any maximum of the density on a bond between two like atoms of a non-metal or metalloid to those atoms.", "Electrons between the atoms, as in an electride, count as an atom's unless the density has a maximum there.", "The values leave out spin–orbit coupling."], "values": {"mean_charges_e": {"Pd": -0.12, "Au": -0.25, "Bi": 0.72}, "mean_basin_volumes_Å3": {"Pd": 16.2, "Au": 18.2, "Bi": 18.5}}, "structure": {"cell": {"a": 9.006, "b": 4.042, "c": 5.906, "beta": 109.45}, "sites": [["Pd", "4i", 0.3307, 0, 0.1602], ["Pd", "4i", 0.3339, 0, 0.673], ["Au", "2a", 0, 0, 0], ["Bi", "2c", 0, 0, 0.5]], "relaxed_in": "r²SCAN", "starting_structure": "a calculated one from the Alexandria database"}, "ground_state": {"method": "r²SCAN", "program": "our DFT code", "energy_above_hull_meV_per_atom": 34, "magnetic_order": "none"}, "notes_on_the_results": {"notes": ["The remaining notes are on the crystal's structure and ground state.", "Another structure of this formula, one from Alexandria in space group C2/m too but with its atoms arranged differently, lies 7 meV per atom below the crystal."]}, "run_times": {"this_property": ["Our DFT code, r²SCAN single point with Bader charges (6 atoms, 972 k-points): 25 s on 4 vCPUs (AMD EPYC)."]}}